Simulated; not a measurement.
{"title": "On amorphous HfO₂ with 6.7 F per nm², HCOOH hands one HCOO to one Hf atom, and leaves with one of the surface's halogen atoms", "sort": "barrier of a ligand exchange", "process": "A model of a step in thermal atomic layer etching. Materials and reagents are varied systematically, so this pair needn't be a known or workable etch.", "equation": "F* + HCOOH → HCOO* + HF", "notation": "A star marks what is bound to the surface. Each gas is the one written molecule, though some would condense or form dimers, as those of Al and Ga do strongly.", "surface": "amorphous HfO₂ with 6.7 F per nm². The reacting atom is one of the top Hf atoms, chosen for its bonds to F. It starts with 5 F and 1 O as neighbours, of which 1 F is terminal. Only paths that hand the ligand to that atom were searched. A deeper search found a form 0.21 eV lower in r²SCAN+rVV10, from which no path was sought.", "series": [{"series": "On fluorides and fluorinated surfaces, HCOOH hands one HCOO to a metal atom, and leaves with one of the surface's halogen atoms", "what_changes": "the surface", "here": "amorphous HfO₂ with 6.7 F per nm²"}, {"series": "On surfaces of HfO₂ that end in a halide, HCOOH hands one HCOO to a metal atom, and leaves with one of the surface's halogen atoms", "what_changes": "the face or the site", "here": "amorphous HfO₂ with 6.7 F per nm²"}, {"series": "On amorphous HfO₂ with 6.7 F per nm², HL hands one L to one Hf atom, and leaves with one of the surface's halogen atoms", "what_changes": "the ligand L", "here": "HCOO"}], "method": {"slab": "The slab was cut from a glass that the learned potential PET-MAD-S 1.6 quenched from the melt, and that r²SCAN+rVV10 relaxed to zero stress. Its lower part is held, and carries three split water molecules. That potential placed the water, and annealed the slab, and r²SCAN+rVV10 then chose among several forms. The top's F atoms took the places of the hydroxyls from four split water molecules. For this record DFT relaxed all but the 49 held atoms of the slab's 97 (Hf₂₈H₆O₅₅F₈), in a periodic cell of 11.05 by 10.82 Å at 92° (1.19 nm²) that is 27.5 Å high.", "dft": "Plane-wave PAW DFT, with a cutoff of 570 eV (around which the plane waves fade out), the Γ point alone, Gaussian smearing of 0.02 eV and a dipole correction. Each gas is one molecule in a box, at the same cutoff. Structures were converged on r²SCAN+rVV10's own forces, to 0.03 eV/Å unless a doubt says otherwise, by our optimiser, in which a learned potential only chooses the next point. Each energy is then a single point with a search for lower electronic states, magnetic ones included. The values in HSE06-D3(BJ), rev-vdW-DF2, RPBE and ωB97M-V are such single points on r²SCAN+rVV10's structures, and not those methods' own minima or saddles. RPBE has no dispersion term, so can put a state that dispersion binds, as it does a large adsorbed molecule, far too high.", "search": "Paths were searched with the potential PET-MAD (PET-MAD-S 1.6, learned from r²SCAN without spin), with D3(BJ) added. From 22 choices of reacting atoms it relaxed 260 poses with the bonds half made, tried to climb from 41 of them to saddles, and drove the bonds from 20 other starts, and found 18 paths, repeats included. The choices were of these sorts: H goes to a terminal F of the same Hf atom; H goes to a bridging F of the same Hf atom; H goes to a bridging F that isn't bonded to that Hf atom. 4 of the lowest paths were then tried in DFT. The record gives one that runs downhill from the gas if there is one, and otherwise the lowest, preferring those without side reactions. Each saddle has a negative curvature in DFT, and was followed down on both sides. A lower path, or another reaction altogether, may exist. Any barrier between the gas and the path's start wasn't searched for in DFT. Where a path's products lie above its saddle, it was ranked mostly by their energy in the potential. The potential also searched for deeper bound states, from about 30 starts in which the ligand had already passed. By the potential, none was deep enough for its rise to the products to exceed the path's largest.", "zero_point_terms": "They are harmonic, from the vibrations of 17 atoms at and around the reacting bonds, with all the others held.", "warnings": "The optimiser's points go through the program's interface for dynamics, which can warn of a trajectory's energy whenever the search jumps to an unrelated structure. A real change of electronic state at a given structure shows against its single point, and is then listed as a doubt."}, "known_errors": ["This sort missed our check against the temperatures at which chlorosilanes begin to exchange Cl for F on fluoride powders, which tests only an order. Over 14 cases, the path's highest point over the free reagent in r²SCAN+rVV10 put 16 of 22 like pairs (73%) in the measured order, where the mark was 75% and chance gives 50%. No other reagent or sort of surface was tested. Si(CH₃)₄, which doesn't react, lay above SiCl₄ on 5 of the 5 fluorides that have both values, where the mark was 5 of 6. No single step's measured barrier was found.", "A search with twice the effort and another seed led DFT to a highest saddle or a product over 0.1 eV lower in 8 of 28 repeated cases (by up to 1.19 eV), and to another sort of outcome in 3. On bare oxides alone, it found a lower one in 4 of 7. A finer k-mesh changed 14 cases' energies by 0.003 eV on average (0.4% of their mean size), and by at most 0.01.", "Molecules and crystals passed our check of the changes between like cases, against measured or tabulated enthalpies, which include the vibrations that these energies lack. r²SCAN+rVV10's mean errors, with their shares of the enthalpies' mean size, were 0.17 eV (5%) for 19 sublimations of halides, 0.10 eV (9%) for 13 gaseous dimers and adducts, 0.31 eV (33%) for 9 gas reactions that each exchange two to four F for Cl (half of it from InF₃ alone) and 0.33 eV (35%) for 4 reactions that form gaseous acetylacetonates. In the first two groups its values mostly lie above the enthalpies. On r²SCAN+rVV10's structures the four shares were 4, 8, 50 and 52% in HSE06-D3(BJ); 11, 10, 39 and 46% in rev-vdW-DF2; 43, 42, 41 and 53% in RPBE; 4, 5, 35 and 24% in ωB97M-V.", "Energies are electronic ones, extrapolated to no smearing, with no zero-point, thermal or entropy terms and no spin–orbit coupling. They hold for this slab and coverage, and the slab's size wasn't varied for this case."], "doubts": ["This is one patch of 1.2 nm² of one glass, whose sites differ from each other and from other patches'.", "Some of these results are doubtful; see the notes after them."], "reacting_bonds": {"site_and_mechanism": "H goes to a bridging F of the same Hf atom", "bonds_to_form": ["O101–Hf55", "H98–F96"], "bonds_to_break": ["H98–O99"], "bonds_free_to_break_or_stay": ["F96–Hf55", "F96–Hf71"]}, "outcome": "One saddle was found on the path. The step's largest rise is from the adsorbed complex to the products apart.", "values": [{"quantity": "barrier", "definition": "The energy of the saddle less that of the adsorbed complex. The path itself starts 0.36 eV above the latter, and no barrier between those two was calculated.", "eV": {"r²SCAN+rVV10": 1.13, "HSE06-D3(BJ)": 1.22, "rev-vdW-DF2": 1.09, "RPBE": 1.18, "ωB97M-V": 1.15}, "agreement": "The slab's 4 methods with dispersion span 0.13 eV, or 12% of r²SCAN+rVV10's value.", "zero_point_term_to_add_eV": {"r²SCAN+rVV10": -0.09}}, {"quantity": "saddle's energy from the gas", "definition": "The energy of the saddle less that of the reactants apart. It's negative where the saddle lies below the gas's level.", "eV": {"r²SCAN+rVV10": -0.36, "HSE06-D3(BJ)": -0.22, "rev-vdW-DF2": -0.2, "RPBE": 0.43, "ωB97M-V": -0.28}, "agreement": "The slab's 4 methods with dispersion agree on the sign, and span 0.16 eV, or 44% of r²SCAN+rVV10's value. RPBE, without dispersion, has the opposite sign to r²SCAN+rVV10.", "zero_point_term_to_add_eV": {"r²SCAN+rVV10": -0.02}}, {"quantity": "reverse barrier", "definition": "The energy of the saddle less that of the path's end.", "eV": {"r²SCAN+rVV10": 0.45, "HSE06-D3(BJ)": 0.49, "rev-vdW-DF2": 0.41, "RPBE": 0.33, "ωB97M-V": 0.51}, "agreement": "The slab's 4 methods with dispersion span 0.10 eV, or 22% of r²SCAN+rVV10's value.", "zero_point_term_to_add_eV": {"r²SCAN+rVV10": -0.04}}, {"quantity": "largest rise", "definition": "Each method's own largest rise from one state to a later one, between the reactants and the products, among the states that it calculated. In r²SCAN+rVV10 it's from the adsorbed complex to the products apart.", "eV": {"r²SCAN+rVV10": 1.41, "HSE06-D3(BJ)": 1.29, "rev-vdW-DF2": 1.24, "RPBE": 1.18, "ωB97M-V": 1.28}, "agreement": "The slab's 4 methods with dispersion span 0.17 eV, or 12% of r²SCAN+rVV10's value.", "zero_point_term_to_add_eV": {"r²SCAN+rVV10": -0.15}}, {"quantity": "adsorption energy", "definition": "The energy of the adsorbed complex less that of the reactants apart. It's negative where the gas binds, before it reacts. Only places near the reacting sites were searched.", "eV": {"r²SCAN+rVV10": -1.5, "HSE06-D3(BJ)": -1.44, "rev-vdW-DF2": -1.29, "RPBE": -0.75, "ωB97M-V": -1.43}, "agreement": "The slab's 4 methods with dispersion agree on the sign, and span 0.21 eV, or 14% of r²SCAN+rVV10's value. RPBE, without dispersion, has the same sign as r²SCAN+rVV10.", "zero_point_term_to_add_eV": {"r²SCAN+rVV10": 0.08}}, {"quantity": "reaction energy", "definition": "The energy of the products apart less that of the reactants apart. It's negative where the step releases energy. The surface after was relaxed from this path's end, and may not be in its lowest form.", "eV": {"r²SCAN+rVV10": -0.08, "HSE06-D3(BJ)": -0.15, "rev-vdW-DF2": -0.04, "RPBE": 0.14, "ωB97M-V": -0.15}, "agreement": "The slab's 4 methods with dispersion agree on the sign, and span 0.11 eV. RPBE, without dispersion, has the opposite sign to r²SCAN+rVV10.", "zero_point_term_to_add_eV": {"r²SCAN+rVV10": -0.07}}, {"quantity": "reaction energy before anything leaves", "definition": "The energy of the path's end less that of the reactants apart.", "eV": {"r²SCAN+rVV10": -0.81, "HSE06-D3(BJ)": -0.71, "rev-vdW-DF2": -0.6, "RPBE": 0.1, "ωB97M-V": -0.78}, "agreement": "The slab's 4 methods with dispersion agree on the sign, and span 0.21 eV, or 26% of r²SCAN+rVV10's value. RPBE, without dispersion, has the opposite sign to r²SCAN+rVV10.", "zero_point_term_to_add_eV": {"r²SCAN+rVV10": 0.02}}, {"quantity": "desorption energy of what leaves", "definition": "The energy of the products apart less that of the path's end. It includes the surface's relaxation afterwards, and no barrier to it was searched for.", "eV": {"r²SCAN+rVV10": 0.73, "HSE06-D3(BJ)": 0.56, "rev-vdW-DF2": 0.56, "RPBE": 0.04, "ωB97M-V": 0.64}, "agreement": "The slab's 4 methods with dispersion agree on the sign, and span 0.17 eV, or 23% of r²SCAN+rVV10's value. RPBE, without dispersion, has the same sign as r²SCAN+rVV10.", "zero_point_term_to_add_eV": {"r²SCAN+rVV10": -0.1}}, {"quantity": "reaction energy once the surface has settled", "definition": "The same equation's energy, with the surface after in the lowest form that a separate search found for the ligand on that atom. It was relaxed by DFT, at a cutoff of 570 eV throughout, and no path to it was calculated. This record's doubts don't cover that form. It counts from the lower form of the starting surface, and not from the path's own. In that form, 1 of the surface's own O has changed site. That state's energy includes this, on which the methods can differ much. Any moves count from a rebuilt surface, 0.21 eV below the prepared one in r²SCAN+rVV10, in which the Hf atom has 5 F and 1 O as neighbours. An O and an F beside that atom have traded sites. r²SCAN+rVV10 chose those forms, and in RPBE the path's own product is lower.", "eV": {"r²SCAN+rVV10": -0.21, "rev-vdW-DF2": 0.03, "RPBE": 0.94, "HSE06-D3(BJ)": -0.07, "ωB97M-V": -0.35}, "agreement": "The slab's 4 methods with dispersion lie on both sides of zero, and span 0.38 eV, or 181% of r²SCAN+rVV10's value. RPBE, without dispersion, has the opposite sign to r²SCAN+rVV10."}], "rate_constants": {"about": "log₁₀ of rates in s⁻¹ over one saddle at one site, by harmonic transition-state theory. Each takes its method's energies, and r²SCAN+rVV10's quantum vibrations of the atoms that the zero-point terms cover, with those under 50 cm⁻¹ raised to that. The spread is that of the methods with dispersion. It isn't the whole error, since tunnelling, other paths, anharmonic motion and the other atoms' entropy are left out. None is given where a barrier is too low for the theory, or from a molecule that the method binds by under 3kT. They haven't been checked against measurements, and aren't rates of growth or etching.", "tables": [{"of": "From the gas over the saddle. It's for a free site and an ideal gas at 1 Torr, and holds while adsorbed molecules mostly desorb again. None is given where they would mostly fill the site. The products lie above this saddle, so the whole step can be far slower.", "rates": [{"celsius": 250, "log10_per_second": {"r²SCAN+rVV10": null, "HSE06-D3(BJ)": null, "rev-vdW-DF2": 2.5, "RPBE": -3.6, "ωB97M-V": null}}, {"celsius": 350, "log10_per_second": {"r²SCAN+rVV10": 3.5, "HSE06-D3(BJ)": 2.4, "rev-vdW-DF2": 2.2, "RPBE": -2.9, "ωB97M-V": 2.8}, "spread_in_decades": 1.3}]}, {"of": "From the adsorbed complex over the saddle. The molecule can desorb instead, so this doesn't rank gases by how readily they react. The products lie above this saddle, so the whole step can be far slower.", "rates": [{"celsius": 150, "log10_per_second": {"r²SCAN+rVV10": 0.2, "HSE06-D3(BJ)": -0.9, "rev-vdW-DF2": 0.7, "RPBE": -0.4, "ωB97M-V": -0.1}, "spread_in_decades": 1.6}, {"celsius": 250, "log10_per_second": {"r²SCAN+rVV10": 2.6, "HSE06-D3(BJ)": 1.7, "rev-vdW-DF2": 3.0, "RPBE": 2.1, "ωB97M-V": 2.4}, "spread_in_decades": 1.3}, {"celsius": 350, "log10_per_second": {"r²SCAN+rVV10": 4.2, "HSE06-D3(BJ)": 3.5, "rev-vdW-DF2": 4.5, "RPBE": 3.8, "ωB97M-V": 4.0}, "spread_in_decades": 1.0}]}, {"of": "Backwards from the path's end over the saddle. The molecule can desorb instead, so this doesn't rank gases by how readily they react.", "rates": [{"celsius": 150, "log10_per_second": {"r²SCAN+rVV10": 7.8, "HSE06-D3(BJ)": 7.3, "rev-vdW-DF2": 8.3, "RPBE": null, "ωB97M-V": 7.1}, "spread_in_decades": 1.2}, {"celsius": 250, "log10_per_second": {"r²SCAN+rVV10": 8.8, "HSE06-D3(BJ)": 8.3, "rev-vdW-DF2": 9.1, "RPBE": null, "ωB97M-V": 8.2}, "spread_in_decades": 0.9}, {"celsius": 350, "log10_per_second": {"r²SCAN+rVV10": 9.4, "HSE06-D3(BJ)": 9.0, "rev-vdW-DF2": 9.7, "RPBE": null, "ωB97M-V": 8.9}, "spread_in_decades": 0.8}]}]}, "states": {"about": "All of these are r²SCAN+rVV10's, unless a key names another method. An atom's number is its place in the cell, and a bonded neighbour is any atom within about 1.3 times the sum of the covalent radii, which at a saddle can be a mere contact. Energies count from the surface before the step, with any arriving gas far away. An imaginary wavenumber is from DFT's curvature along a direction that the optimiser's model gave, so its size is a lower limit. Stiff vibrations are the harmonic ones above 1300 cm⁻¹, of the atoms around the reacting bonds alone. A slab's gap and edges are those of the whole thin slab at its k-points, surface states and underside included, so they aren't the material's own. Where a molecule has no bound empty level, its LUMO is a state of its box. The dipole is the whole cell's, and is positive where its positive end is on top.", "in_order": [{"state": "the surface before the step", "is": "a minimum", "lengths_Å": {"F96–Hf55": 2.09, "F96–Hf71": 2.14}, "bonded_neighbours_Å": {"Hf55": "F97 1.89, F72 2.06, F96 2.09, F70 2.15, F94 2.16, O81 1.96", "Hf71": "O56 1.97, O80 2.04, O61 2.09, O67 2.12, F70 2.09, F96 2.14", "F96": "Hf55 2.09, Hf71 2.14"}, "bader_charges_e": {"Hf55": 2.81, "Hf71": 2.73, "F96": -0.76}, "gap_eV": {"r²SCAN+rVV10": 4.34, "HSE06-D3(BJ)": 5.45}, "band_edges_from_the_vacuum_eV": {"r²SCAN+rVV10": {"highest_filled": -7.09, "lowest_empty": -2.74}, "HSE06-D3(BJ)": {"highest_filled": -7.78, "lowest_empty": -2.34}}, "dipole_e_Å": -0.4}, {"state": "the arriving gas", "is": "a molecule of CH₂O₂", "lengths_Å": {"H98–O99": 0.97}, "stiff_vibrations_per_cm": [1302, 1403, 1809, 3031, 3710], "bonded_neighbours_Å": {"H98": "O99 0.97", "O99": "H98 0.97, C100 1.34", "O101": "C100 1.20"}, "bader_charges_e": {"H98": 0.59, "O99": -1.15, "O101": -1.21}, "homo_lumo_gap_eV": {"r²SCAN+rVV10": 6.06, "HSE06-D3(BJ)": 7.47}}, {"state": "the adsorbed complex", "is": "a minimum off the path, the lowest that was found with the gas whole, which may lie at another site", "energy_eV": -1.5, "lengths_Å": {"H98–O99": 1.0, "O101–Hf74": 2.2, "H98–F82": 1.57}, "stiff_vibrations_per_cm": [1421, 1454, 1697, 3104, 3144], "bonded_neighbours_Å": {"Hf74": "O51 1.97, O66 2.00, O58 2.04, O101 2.20, F72 2.19, F95 2.24, F82 2.38", "F82": "Hf64 2.15, Hf74 2.38", "H98": "O99 1.00", "O99": "H98 1.00, C100 1.29", "O101": "C100 1.23, Hf74 2.20"}, "bader_charges_e": {"Hf74": 2.77, "F82": -0.79, "H98": 0.67, "O99": -1.2, "O101": -1.27, "sum over the atoms from the gas": 0.06}, "gap_eV": {"r²SCAN+rVV10": 4.23, "HSE06-D3(BJ)": 5.41}, "dipole_e_Å": -0.09, "other_bonds_since_the_reactants": "Hf74–O101 formed, and Hf74–F77 parted"}, {"state": "the path's start", "is": "a minimum", "energy_eV": -1.13, "lengths_Å": {"O101–Hf55": 2.29, "H98–F96": 3.24, "H98–O99": 0.99, "F96–Hf55": 2.17, "F96–Hf71": 2.11}}, {"state": "the saddle", "is": "a saddle", "energy_eV": -0.36, "lengths_Å": {"O101–Hf55": 2.19, "H98–F96": 1.04, "H98–O99": 1.37, "F96–Hf55": 3.05, "F96–Hf71": 2.33}, "angles_deg": {"F96–Hf55–O101": 69, "O99–H98–F96": 154, "Hf55–F96–H98": 88, "Hf71–F96–H98": 81}, "imaginary_wavenumber_per_cm": 118, "stiff_vibrations_per_cm": [1360, 1409, 1600, 2164, 3049], "bonded_neighbours_Å": {"Hf55": "F97 1.89, F72 2.10, F70 2.12, F94 2.15, O81 1.95, O101 2.19", "Hf71": "O56 1.96, O80 2.03, O61 2.11, O67 2.16, O99 2.56, F70 2.05, F96 2.33", "F96": "H98 1.04, Hf71 2.33", "H98": "F96 1.04", "O99": "C100 1.27, Hf71 2.56", "O101": "C100 1.25, Hf55 2.19"}, "bader_charges_e": {"Hf55": 2.81, "Hf71": 2.73, "F96": -0.77, "H98": 0.7, "O99": -1.26, "O101": -1.26}, "gap_eV": {"r²SCAN+rVV10": 3.99, "HSE06-D3(BJ)": 5.13}, "dipole_e_Å": -0.1}, {"state": "the path's end", "is": "a minimum", "energy_eV": -0.81, "lengths_Å": {"O101–Hf55": 2.13, "H98–F96": 0.98, "H98–O99": 2.81, "F96–Hf55": 3.44, "F96–Hf71": 2.44}, "stiff_vibrations_per_cm": [1405, 1418, 1598, 3005, 3033], "bonded_neighbours_Å": {"Hf55": "F97 1.90, F70 2.09, F72 2.09, F94 2.13, O81 1.97, O101 2.13", "Hf71": "O56 2.02, O80 2.04, O61 2.15, O67 2.16, O99 2.18, F70 2.04, F96 2.44", "F96": "H98 0.98, Hf71 2.44", "H98": "F96 0.98", "O99": "C100 1.25, Hf71 2.18", "O101": "C100 1.26, Hf55 2.13"}, "bader_charges_e": {"Hf55": 2.83, "Hf71": 2.77, "F96": -0.78, "H98": 0.76, "O99": -1.27, "O101": -1.27}, "gap_eV": {"r²SCAN+rVV10": 4.21, "HSE06-D3(BJ)": 5.35}, "dipole_e_Å": -0.19, "other_bonds_since_the_reactants": "Hf71–O99 formed, and Hf74–F77 parted"}, {"state": "the surface after the step", "is": "a minimum", "lengths_Å": {"O101–Hf55": 2.14}, "stiff_vibrations_per_cm": [1407, 1416, 1595, 3032], "bonded_neighbours_Å": {"Hf55": "F97 1.90, F72 2.05, F70 2.13, F94 2.14, O81 1.97, O101 2.14", "Hf71": "O56 2.02, O80 2.05, O61 2.10, O67 2.11, O99 2.17, F70 2.04", "O99": "C100 1.26, Hf71 2.17", "O101": "C100 1.26, Hf55 2.14"}, "bader_charges_e": {"Hf55": 2.83, "Hf71": 2.75, "O99": -1.28, "O101": -1.28}, "gap_eV": {"r²SCAN+rVV10": 4.05, "HSE06-D3(BJ)": 5.19}, "band_edges_from_the_vacuum_eV": {"r²SCAN+rVV10": {"highest_filled": -6.77, "lowest_empty": -2.72}, "HSE06-D3(BJ)": {"highest_filled": -7.45, "lowest_empty": -2.27}}, "dipole_e_Å": -0.18, "other_bonds_since_the_reactants": "Hf71–O99 formed"}, {"state": "the leaving gas", "is": "a molecule of HF", "lengths_Å": {"H98–F96": 0.92}, "stiff_vibrations_per_cm": [4093], "bonded_neighbours_Å": {"F96": "H98 0.92", "H98": "F96 0.92"}, "bader_charges_e": {"F96": -0.72, "H98": 0.72}, "homo_lumo_gap_eV": {"r²SCAN+rVV10": 9.74, "HSE06-D3(BJ)": 10.74}}]}, "structures": {"about": "Positions in Å of the reacting groups and the atoms that hold them, with the vacuum along +z. The minima and saddles are r²SCAN+rVV10's. The slab is periodic in its plane, so two bonded atoms may be printed a cell apart.", "the path's start": "Hf55 4.63 5.50 16.96; O56 6.85 6.84 13.38; O61 8.32 4.73 14.73; O67 7.85 8.67 14.92; F70 6.77 5.41 16.82; Hf71 7.46 6.58 15.24; F72 5.19 3.49 16.90; O80 9.46 6.81 15.62; O81 3.35 5.25 15.49; F94 3.10 7.18 17.10; F96 5.49 7.11 15.79; F97 3.67 4.99 18.52; H98 3.61 8.38 18.11; O99 4.18 8.80 18.81; C100 5.21 8.04 19.04; O101 5.47 6.98 18.48; H102 5.87 8.45 19.81", "the saddle": "Hf55 4.32 5.27 17.16; O56 6.84 6.86 13.41; O61 8.30 4.75 14.76; O67 7.89 8.71 14.88; F70 6.29 5.40 16.40; Hf71 7.47 6.63 15.25; F72 5.14 3.33 17.14; O80 9.46 6.83 15.61; O81 3.32 5.19 15.49; F94 3.06 7.01 17.18; F96 5.44 7.70 15.71; F97 3.27 4.67 18.62; H98 5.96 7.94 16.58; O99 6.97 7.79 17.48; C100 6.49 7.21 18.51; O101 5.44 6.54 18.54; H102 7.06 7.32 19.45", "the path's end": "Hf55 4.24 5.24 17.18; O56 6.79 6.88 13.45; O61 8.27 4.76 14.81; O67 7.94 8.74 14.86; F70 5.94 5.51 15.99; Hf71 7.47 6.69 15.34; F72 5.15 3.35 17.16; O80 9.49 6.84 15.58; O81 3.22 5.17 15.50; F94 3.08 7.02 17.16; F96 5.56 8.12 15.85; F97 3.21 4.68 18.68; H98 5.79 9.00 16.20; O99 7.44 7.12 17.48; C100 6.64 6.98 18.44; O101 5.52 6.41 18.42; H102 6.96 7.39 19.41"}, "notes_on_the_results": {"doubts": ["DFT also converged a saddle 0.29 eV lower, on a proposed path that it didn't follow. That may belong to only a part of the step or lead to a poorer product, or the barrier may be that much lower.", "In the adsorbed complex, from which the barrier counts, the gas is bonded to Hf74 and not to the reacting site. It binds there by 1.50 eV in r²SCAN+rVV10, so much of that value may be its release, and not the reaction's own barrier.", "This path leaves the surface 0.34 eV above its lowest form, so its reaction energy, and any rise to its products, overstate what the exchange has to cost from this start."]}, "run_times": ["search for a molecule's low forms with the learned potential OrbMol-v2, 2 runs (2 to 5 atoms): 11 to 16 s each on 8 vCPUs (AMD EPYC).", "search for the step's paths with the learned potential PET-MAD and D3(BJ) (102 atoms): 5,284 s on 16 vCPUs (AMD EPYC).", "r²SCAN+rVV10 relaxation, with the learned potential PET-MAD choosing the steps, 12 runs (97 to 102 atoms): 42 to 141 s each on 16 vCPUs (AMD EPYC, AMD EPYC 9755, Intel Xeon).", "r²SCAN+rVV10 single point, with a search for lower electronic states, 15 runs (97 to 102 atoms): 88 to 395 s each on 16 vCPUs (AMD EPYC, AMD EPYC 9755, Intel Xeon).", "r²SCAN+rVV10 relaxation of a molecule in the DFT code, with the learned potential PET-MAD choosing the steps, 3 runs (2 to 5 atoms): 15 to 59 s each on 8 vCPUs (AMD EPYC, Intel Xeon).", "r²SCAN+rVV10 single point of a molecule in the DFT code, with a search for lower electronic states, 5 runs (2 to 5 atoms): 14 to 68 s each on 8 vCPUs (AMD EPYC, Intel Xeon).", "r²SCAN+rVV10 search for saddles and their ends in the DFT code, with the learned potential PET-MAD choosing the steps (102 atoms): 1,090 s on 16 vCPUs (AMD EPYC).", "rev-vdW-DF2 single point of a molecule in the DFT code, with a search for lower electronic states, 4 runs (2 to 5 atoms): 14 to 31 s each on 8 vCPUs (AMD EPYC).", "RPBE single point of a molecule in the DFT code, with a search for lower electronic states, 4 runs (2 to 5 atoms): 8 to 21 s each on 8 vCPUs (AMD EPYC).", "HSE06-D3(BJ) single point of a molecule in the DFT code, with a search for lower electronic states, 4 runs (2 to 5 atoms): 13 to 81 s each on 8 vCPUs (AMD EPYC, Intel Xeon).", "ωB97M-V single point of a molecule in the DFT code, with a search for lower electronic states, 4 runs (2 to 5 atoms): 36 to 93 s each on 8 vCPUs (AMD EPYC).", "rev-vdW-DF2 single point, with a search for lower electronic states, 3 runs (97 to 100 atoms): 62 to 135 s each on 16 vCPUs (AMD EPYC, AMD EPYC 9755).", "RPBE single point, with a search for lower electronic states, 3 runs (97 to 100 atoms): 53 to 128 s each on 16 vCPUs (AMD EPYC, AMD EPYC 9755).", "HSE06-D3(BJ) single point, with a search for lower electronic states, 3 runs (97 to 100 atoms): 20 to 21 s each on one H100.", "ωB97M-V single point, with a search for lower electronic states (97 atoms): 43 s on one H200.", "rev-vdW-DF2 single points on 4 structures in the DFT code, with a search for lower electronic states (102 atoms): 745 s on 16 vCPUs (Intel Xeon).", "RPBE single points on 4 structures in the DFT code, with a search for lower electronic states (102 atoms): 646 s on 16 vCPUs (Intel Xeon).", "HSE06-D3(BJ) single points on 4 structures in the DFT code, with a search for lower electronic states (102 atoms): 75 s on one H100.", "ωB97M-V single points on 4 structures in the DFT code, with a search for lower electronic states (102 atoms): 227 s on one H100.", "r²SCAN+rVV10 force constants by finite differences in the DFT code, 5 runs (97 to 102 atoms): 635 to 2,665 s each on 16 vCPUs (AMD EPYC, Intel Xeon).", "r²SCAN+rVV10 force constants by finite differences in the DFT code, 2 runs (2 to 5 atoms): 41 to 152 s each on 8 vCPUs (AMD EPYC).", "search for bound states with the learned potential PET-MAD and D3(BJ) (102 atoms): 344 s on 16 vCPUs (AMD EPYC).", "search for low forms with the learned potential PET-MAD and D3(BJ), 2 runs (92 to 100 atoms): 1,549 to 3,118 s each on 16 vCPUs (AMD EPYC).", "search for low forms with the learned potential PET-MAD and D3(BJ), 2 runs (92 to 97 atoms): 1,340 to 1,864 s each on 32 vCPUs (AMD EPYC, Intel Xeon).", "ωB97M-V single point, with a search for lower electronic states, 2 runs (97 to 100 atoms): 52 to 63 s each on one H100.", "r²SCAN+rVV10 relaxation of a molecule in the DFT code, with the learned potential OrbMol-v2 choosing the steps, 2 runs (2 to 5 atoms): 12 to 16 s each on 16 vCPUs (AMD EPYC)."]}